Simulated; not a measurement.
{"formula": "MnFe2Br8", "space_group": "C2/m", "property": "magnetic ground state among collinear orders", "method": {"name": "r²SCAN+U+rVV10 (U = 1.7 eV on Mn and 2.5 eV on Fe)", "program": "dft", "known_error": "On oxides and halides with a U in our tests, it told rightly whether a magnet has a net moment or is an antiferromagnet in 158 of 184, missed measured ordered moments by 0.3 μB on average, and gave an order to 10 of 11 that really have none. Its competing phases and elements may have used any of our builds. Put on one zero, their energies agreed within 0.13 meV per atom in nine of ten, but about one magnetic run in fifty ended in another state."}, "notes": ["The moments are spins alone, and a site's is that within a sphere whose radius is about 0.4 of its atom's shortest bond.", "A label such as Br1 counts that element's sites, in the structure's order.", "In our tests on five chlorides and bromides, the gap in r²SCAN with a U was up to 1.5 eV too narrow."], "caution": "Some of these results are doubtful; see the notes after them.", "values": {"magnetic_order": "antiferromagnetic", "kind_of_order_is_decided_in_this_method": true, "net_moment_μB_per_formula_unit": 0.0, "site_moments_μB": {"Mn": [4.51, -4.51], "Fe": [3.84, -3.84], "Br1": [0.1, -0.1], "Br2": [0.17, -0.17], "Br3": [0.1, -0.1]}, "list_of_orders": [{"order": "the ground state's order (spins opposed in all of the Fe–Mn pairs at 3.45 Å, all at 4.50 Å and all of the Fe–Fe pairs at 4.72 Å)", "energy_meV_per_magnetic_atom": -51}, {"order": "spins opposed in all of the Fe–Mn pairs at 3.45 Å, all at 4.50 Å and half of the Fe–Fe pairs at 4.72 Å", "energy_meV_per_magnetic_atom": -47}, {"order": "Fe opposed to Mn (spins opposed in all of the Fe–Mn pairs at 3.45 Å, all at 4.50 Å and none of the Fe–Fe pairs at 4.72 Å)", "energy_meV_per_magnetic_atom": -43}, {"order": "parallel spins", "energy_meV_per_magnetic_atom": 0}]}, "structure": {"cell": {"a": 13.365, "b": 7.874, "c": 6.321, "beta": 92.72}, "sites": [["Mn", "2a", 0, 0, 0], ["Fe", "4i", 0.1743, 0, 0.6241], ["Br", "4i", 0.1705, 0, 0.249], ["Br", "4i", 0.3396, 0, 0.7401], ["Br", "8j", 0.0843, 0.2352, 0.7593]], "relaxed_in": "r²SCAN+U+rVV10 (U = 1.7 eV on Mn and 2.5 eV on Fe)", "starting_structure": "a calculated one, made by putting other elements into a structure from the Materials Project or the Crystallography Open Database and relaxing it with the learned potential PET-OMat"}, "ground_state": {"method": "r²SCAN+U+rVV10", "program": "dft", "energy_above_hull_meV_per_atom": 43}, "notes_on_the_results": {"notes": ["By their coarse meshes of k-points, the list's energies can be several meV off.", "Spins are opposed in all of the Fe–Mn pairs at 3.41 Å and in all at 4.49 Å. The spins form alternating (1 0 −1) layers, 2.9 Å apart.", "This is the lowest state found from 18 collinear starts. The list's distances and energies, per Mn or Fe atom, are from rougher runs with fewer k-points, on the structure relaxed from parallel spins. With the two compared states relaxed and with the full k-points, this state lies 56 meV per Mn or Fe atom below parallel spins. The list leaves out further states, from −31 up."]}}